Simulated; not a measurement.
{"formula": "Tl2WO4", "space_group": "P-3m1", "property": "Seebeck coefficient against doping and temperature", "of": {"carriers": "holes"}, "method": {"name": "Boltzmann equation at a constant relaxation time, on HSE06's bands with spin–orbit coupling, as our own script fitted them to its levels and r²SCAN's", "program": "The DFT code and BoltzTraP2 26.3.1", "known_error": "In our only tests with gaps over 1 eV in r²SCAN, on three oxides and TiCoSb, whose gaps reach 2.2 eV, it fell short of all 14 measured coefficients, typically by a third. Our checks add no k-points between the lines that a note describes, so a value can occasionally be off by several times what they show, above all where many bands cross near an edge, as in a supercell."}, "notes": ["Each mass is that of one parabolic band with as many holes and the same conductivity or Seebeck coefficient.", "The values without an axis are for grains of all orientations side by side.", "While one sign of carrier conducts, the coefficient depends on how the relaxation time changes with energy, and not on its length. The second set of values has scattering in proportion to the density of states, which in doped crystals missed measurements by more, nearly always falling short, and sometimes had the wrong sign.", "The highest power factor is sought among the dopings of 10¹⁷ to 10²¹ per cm³ that give the coefficient the carriers' own sign, and leave the Fermi level within 0.5 eV of the gap.", "Doping only moves the Fermi level in the static crystal's bands, which is crude at 10²¹ per cm³. Phonon drag and polarons are left out, and whether the crystal can be so doped or so heated isn't calculated.", "The remaining notes are on the crystal's structure and ground state.", "A real form can lie above another if it is made at high pressure or temperature. DFT can also misrank two forms, as r²SCAN puts rutile above anatase, and hcp Co above bcc.", "In a wide-gap oxide of Ti, V, Nb, Ta, Mo or W, the gap in r²SCAN is typically 0 to 15% below the measured edge of absorption, by our tests.", "With spin–orbit coupling a gap in r²SCAN is usually too narrow, so it needn't be nearer the real one than the gap without."], "caution": "The crystal's structure or ground state is in some doubt; see the notes after the results.", "values": {"net_doping_per_cm3": [1e+18, 1e+19, 1e+20, 1e+21], "seebeck_coefficient_microvolt_per_K": {"300 K": [695, 497, 299, 106], "600 K": [743, 545, 346, 144], "900 K": [765, 566, 367, 164]}, "seebeck_coefficient_with_scattering_by_density_of_states_microvolt_per_K": {"300 K": [684, 486, 289, 96], "600 K": [734, 535, 336, 134], "900 K": [759, 561, 362, 161]}, "seebeck_coefficient_by_axis_microvolt_per_K": {"a": {"300 K": [694, 496, 298, 108], "600 K": [745, 547, 348, 146], "900 K": [768, 570, 371, 168]}, "c": {"300 K": [696, 497, 299, 102], "600 K": [741, 543, 344, 141], "900 K": [761, 562, 363, 160]}}, "conductivity_over_relaxation_time_1e18_per_ohm_m_s": {"300 K": [0.013, 0.13, 1.3, 12], "600 K": [0.011, 0.11, 1.1, 11], "900 K": [0.0096, 0.096, 0.96, 8.7]}, "conductivity_over_relaxation_time_by_axis_1e18_per_ohm_m_s": {"a": {"300 K": [0.01, 0.1, 0.99, 9.5], "600 K": [0.0089, 0.089, 0.89, 8.3], "900 K": [0.0076, 0.076, 0.76, 7.0]}, "c": {"300 K": [0.019, 0.19, 1.9, 18], "600 K": [0.016, 0.16, 1.6, 15], "900 K": [0.014, 0.14, 1.4, 12]}}, "fermi_level_below_the_valence_band_top_eV": {"300 K": [-0.15, -0.09, -0.03, 0.06], "600 K": [-0.35, -0.23, -0.11, 0.04], "900 K": [-0.56, -0.38, -0.2, 0.0]}, "conductivity_mass_in_electron_masses": {"300 K": [2.2, 2.2, 2.2, 2.3], "600 K": [2.5, 2.5, 2.5, 2.7], "900 K": [2.9, 2.9, 2.9, 3.2]}, "seebeck_mass_in_electron_masses": {"300 K": [4.8, 4.8, 4.7, 3.8], "600 K": [3.5, 3.5, 3.4, 2.9], "900 K": [2.7, 2.7, 2.7, 2.3]}, "highest_power_factor_over_relaxation_time_1e10_W_per_m_K2_s": {"300 K": 17, "600 K": 24, "900 K": 24}, "doping_at_that_power_factor_per_cm3": {"300 K": 4e+20, "600 K": 6e+20, "900 K": 7e+20}, "seebeck_coefficient_at_that_power_factor_microvolt_per_K": {"300 K": 171, "600 K": 189, "900 K": 195}, "gap_of_these_bands_eV": 4.0}, "structure": {"cell": {"a": 6.226, "c": 8.34}, "sites": [["Tl", "1a", 0, 0, 0], ["Tl", "1b", 0, 0, 0.5], ["Tl", "2d", "1/3", "2/3", 0.1805], ["W", "2d", "1/3", "2/3", 0.6826], ["O", "2d", "1/3", "2/3", 0.4683], ["O", "6i", 0.1786, 0.8214, 0.7566]], "relaxed_in": "r²SCAN", "starting_structure": "a calculated one from the Materials Project"}, "ground_state": {"method": "r²SCAN", "program": "dft", "energy_above_hull_meV_per_atom": 10, "magnetic_order": "none"}, "notes_on_the_results": {"notes": ["The bands are r²SCAN's, corrected by a fit to HSE06's own levels at 36 k-points. Near the edges the fit misses a point that is left out of it by about 3 meV, on average.", "The bands have a gap of 4.00 eV, against a gap of 3.38 eV in r²SCAN with spin–orbit coupling.", "Within 0.3 eV of their top, the valence bands have maxima at M (one valley) and at Γ (one valley, 0.03 eV lower). Valleys with a barrier of under 15 meV between them count as one. Where two bands cross, the interpolation can make the crossing look like a valley.", "The sums count the calculated bands' states within 1.2 eV of the band edges, with BoltzTraP2's limit on the Fermi function's argument (fd._FD_XMAX) set to 60. For the second set, our script finds the mean squared velocity at each energy in bins of 0.005 meV, on up to eight randomly shifted k-meshes.", "BoltzTraP2 interpolated the bands from 255 k-points that symmetry leaves distinct, and misses further points near the edges by about 1 meV. The crystal's lattice planes lie up to 8.3 Å apart, so each k-point near a band edge was put on a line of 16 across the zone, at right angles to those planes. As a check, the sums were repeated with lines of half as many, and with a Fourier series that is smoother from one line to the next, each time with other random shifts. That changes the given tables of Seebeck coefficients and conductivities by 1% or less, with a coefficient's size taken as at least 86 μV/K and at most 500.", "The remaining notes are on the crystal's structure and ground state.", "The crystal lies 10 meV per atom above another structure of this formula, one built by analogy with a form of Tl₂MoO₄, in space group C2."]}, "run_times": {"this_property": ["r²SCAN+SOC single point with band energies, 5 runs (14 atoms, 36 k-points): from 8 s (bands at 6 k-points) to 25 s (bands at 60 k-points) on 16 vCPUs (AMD EPYC), summing to 82 s.", "Gaussian-process model of a hybrid's correction to the bands, 3 runs: 1 s each on 4 vCPUs (AMD EPYC), summing to 3 s.", "HSE06+SOC single point with band energies, 2 runs (14 atoms, 18 k-points, light settings): 2.4 min (bands at 12 k-points) and 3.6 min (bands at 18 k-points) on 16 vCPUs (AMD EPYC).", "r²SCAN+SOC single point with band energies, 2 runs (14 atoms, 36 k-points): 24 s (bands at 77 k-points) and 24 s (bands at 76 k-points) on 16 vCPUs (Intel Xeon).", "BoltzTraP2, band interpolation and Boltzmann transport, 3 runs (14 atoms, 7 bands): from 7 s (131 irreducible k-points) to 14 s (255 irreducible k-points) on 4 vCPUs (AMD EPYC), summing to 32 s.", "BoltzTraP2, band interpolation and search for valleys (14 atoms, 7 bands, 108 irreducible k-points): 2 s on 4 vCPUs (AMD EPYC).", "Together these used 2.2 vCPU-hours."]}}